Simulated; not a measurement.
{"series": "The cleavage of rock-salt crystals on (1 0 0)", "what_changes": "the crystal", "about": "These values are gathered from the members' own records, and the series may have further members that aren't given here. A pair of members is compared in the methods that have both. The methods disagree on it if two put it in opposite orders, each by more than any stated margin, and it's otherwise too close to tell if one is within that margin. Signs are counted likewise. A percentage is null where the mean size is within the margin. Agreement between methods doesn't show that they're right.", "quantities": [{"quantity": "the lowest relaxed work of separation, in J/m²", "methods_and_checks": [{"for": ["LiF", "NaCl", "MgO", "CaO", "ScN", "SrO", "PbS", "PbSe", "PbTe"], "about": "The work of separation is the energy to part the crystal at a cut, per unit area, and so is the sum of the two new faces' energies. The rigid one moves the two sides apart with no atom relaxed, and the traction is its slope with the opening. r²SCAN relaxed a member in VASP 6.6.1 (a patched build), and any other functional is a single point on its structures, strained to its own lattice but for HSE06 and r²SCAN+rVV10. On the cases calculated so far, the main method missed its check against published measurements, most of them taken from abstracts or at second hand: Griffith's toughness was off by 31% (0.18 MPa√m) at the median of 37 measured planes of brittle crystals, and too low in 25, and the order was right in 92% of the pairs whose measurements differ by over 30%. The plane of lowest toughness was one that is seen to cleave most readily in 36 of 47 crystals."}, {"for": ["TiC", "TiN", "VC", "VN", "ZrC", "ZrN", "NbC", "HfC", "HfN", "TaC"], "about": "The work of separation is the energy to part the crystal at a cut, per unit area, and so is the sum of the two new faces' energies. The rigid one moves the two sides apart with no atom relaxed, and the traction is its slope with the opening. r²SCAN relaxed a member in VASP 6.6.1 (a patched build), and any other functional is a single point on its structures, strained to its own lattice but for HSE06 and r²SCAN+rVV10. The main method missed its check against published measurements, most of them taken from abstracts or at second hand: Griffith's toughness was off by 64% (1.3 MPa√m) at the median of 12 measured planes of metallic crystals, and too low in 9, as plastic flow adds to the real one, and the order was right in 60% of the pairs whose measurements differ by over 30%. The plane of lowest toughness was one that is seen to cleave most readily in 36 of 47 crystals."}], "members": [{"member": "LiF", "r2SCAN": 0.881, "PBEsol": 0.717, "r2SCAN+rVV10": 1.117, "HSE06": 0.635}, {"member": "NaCl", "r2SCAN": 0.412, "PBEsol": 0.343, "r2SCAN+rVV10": 0.564, "HSE06": 0.292}, {"member": "MgO", "r2SCAN": 2.21, "PBEsol": 2.05, "r2SCAN+rVV10": 2.58, "HSE06": 1.974}, {"member": "CaO", "r2SCAN": 1.578, "PBEsol": 1.455, "r2SCAN+rVV10": 1.885, "HSE06": 1.409}, {"member": "ScN", "r2SCAN": 2.7, "PBEsol": 2.66, "r2SCAN+rVV10": 3.16, "HSE06": 2.61}, {"member": "TiC", "r2SCAN": 3.56, "PBEsol": 3.79, "RPBE": 2.84, "r2SCAN+rVV10": 4.14}, {"member": "TiN", "r2SCAN": 2.97, "PBEsol": 3.0, "RPBE": 2.06, "r2SCAN+rVV10": 3.6}, {"member": "VC", "r2SCAN": 2.69, "PBEsol": 3.03, "RPBE": 2.01, "r2SCAN+rVV10": 3.37}, {"member": "VN", "note": "In r²SCAN this structure is unstable, or nearly so, even with no load: its lowest phonon is 8.68i THz at q = (1, 0, 0), and its stiffness's least eigenvalue 149 GPa. So the values are those of a crystal that may distort only as far as its cell and symmetry allow. The narrow slab's relaxation reaches its held middle, whose bonds changed by up to 4.1% and whose forces reach 0.6 eV/Å. So a thicker slab may give a lower work. The wider slab's relaxation reaches its held middle, whose bonds changed by up to 4.8% and whose forces reach 0.8 eV/Å. So a thicker slab may give a lower work. A relaxation ended before it had converged. This crystal is nearly an antiferromagnet in r²SCAN. ", "r2SCAN": 1.701, "PBEsol": 1.85, "RPBE": 0.85, "r2SCAN+rVV10": 2.41}, {"member": "SrO", "r2SCAN": 1.229, "PBEsol": 1.13, "r2SCAN+rVV10": 1.501, "HSE06": 1.096}, {"member": "ZrC", "r2SCAN": 3.43, "PBEsol": 3.65, "RPBE": 2.85, "r2SCAN+rVV10": 3.94}, {"member": "ZrN", "r2SCAN": 3.18, "PBEsol": 3.26, "RPBE": 2.41, "r2SCAN+rVV10": 3.74}, {"member": "NbC", "r2SCAN": 3.05, "PBEsol": 3.38, "RPBE": 2.43, "r2SCAN+rVV10": 3.68}, {"member": "HfC", "r2SCAN": 3.73, "PBEsol": 3.89, "RPBE": 3.06, "r2SCAN+rVV10": 4.3}, {"member": "HfN", "r2SCAN": 3.38, "PBEsol": 3.45, "RPBE": 2.56, "r2SCAN+rVV10": 4.01}, {"member": "TaC", "r2SCAN": 3.32, "PBEsol": 3.63, "RPBE": 2.69, "r2SCAN+rVV10": 4.0}, {"member": "PbS", "note": "The clean slab's relaxation reaches its held middle, whose bonds changed by up to 7.5% and whose forces reach 0.4 eV/Å. So a thicker slab may give a lower work.", "r2SCAN": 0.462, "PBEsol": 0.532, "r2SCAN+rVV10": 0.747, "HSE06": 0.342}, {"member": "PbSe", "r2SCAN": 0.493, "PBEsol": 0.529, "r2SCAN+rVV10": 0.744, "HSE06": 0.392}, {"member": "PbTe", "r2SCAN": 0.443, "PBEsol": 0.492, "r2SCAN+rVV10": 0.681, "HSE06": 0.367}], "agreement": {"margin": 0.03, "all methods": {"on_each_member's_sign": {"agree": 19, "disagree": 0}, "on_each_pair's_order": {"agree": 161, "disagree": 4, "too_close_to_tell": 6}}, "PBEsol against r2SCAN": {"on_each_member's_sign": {"agree": 19, "disagree": 0}, "on_each_pair's_order": {"agree": 164, "disagree": 2, "too_close_to_tell": 5}, "mean_difference": 0.0747, "mean_absolute_difference_as_percent_of_the_mean_size": 6.6, "mean_absolute_difference_in_changes_between_members_as_percent_of_their_mean_size": 13.4}, "r2SCAN+rVV10 against r2SCAN": {"on_each_member's_sign": {"agree": 19, "disagree": 0}, "on_each_pair's_order": {"agree": 165, "disagree": 2, "too_close_to_tell": 4}, "mean_difference": 0.461, "mean_absolute_difference_as_percent_of_the_mean_size": 21.1, "mean_absolute_difference_in_changes_between_members_as_percent_of_their_mean_size": 15.3}, "RPBE against r2SCAN": {"on_each_member's_sign": {"agree": 10, "disagree": 0}, "on_each_pair's_order": {"agree": 42, "disagree": 1, "too_close_to_tell": 2}, "mean_difference": -0.725, "mean_absolute_difference_as_percent_of_the_mean_size": 23.4, "mean_absolute_difference_in_changes_between_members_as_percent_of_their_mean_size": 21.2}, "HSE06 against r2SCAN": {"on_each_member's_sign": {"agree": 9, "disagree": 0}, "on_each_pair's_order": {"agree": 34, "disagree": 0, "too_close_to_tell": 2}, "mean_difference": -0.143, "mean_absolute_difference_as_percent_of_the_mean_size": 12.4, "mean_absolute_difference_in_changes_between_members_as_percent_of_their_mean_size": 7.3}}}, {"quantity": "the rigid work of separation, in J/m²", "methods_and_checks": [{"for": ["LiF", "NaCl", "MgO", "CaO", "ScN", "SrO", "PbS", "PbSe", "PbTe"], "about": "The work of separation is the energy to part the crystal at a cut, per unit area, and so is the sum of the two new faces' energies. The rigid one moves the two sides apart with no atom relaxed, and the traction is its slope with the opening. r²SCAN relaxed a member in VASP 6.6.1 (a patched build), and any other functional is a single point on its structures, strained to its own lattice but for HSE06 and r²SCAN+rVV10. On the cases calculated so far, the main method missed its check against published measurements, most of them taken from abstracts or at second hand: Griffith's toughness was off by 31% (0.18 MPa√m) at the median of 37 measured planes of brittle crystals, and too low in 25, and the order was right in 92% of the pairs whose measurements differ by over 30%. The plane of lowest toughness was one that is seen to cleave most readily in 36 of 47 crystals."}, {"for": ["TiC", "TiN", "VC", "VN", "ZrC", "ZrN", "NbC", "HfC", "HfN", "TaC", "TaN"], "about": "The work of separation is the energy to part the crystal at a cut, per unit area, and so is the sum of the two new faces' energies. The rigid one moves the two sides apart with no atom relaxed, and the traction is its slope with the opening. r²SCAN relaxed a member in VASP 6.6.1 (a patched build), and any other functional is a single point on its structures, strained to its own lattice but for HSE06 and r²SCAN+rVV10. The main method missed its check against published measurements, most of them taken from abstracts or at second hand: Griffith's toughness was off by 64% (1.3 MPa√m) at the median of 12 measured planes of metallic crystals, and too low in 9, as plastic flow adds to the real one, and the order was right in 60% of the pairs whose measurements differ by over 30%. The plane of lowest toughness was one that is seen to cleave most readily in 36 of 47 crystals."}], "members": [{"member": "LiF", "r2SCAN": 0.918, "PBEsol": 0.757, "r2SCAN+rVV10": 1.152}, {"member": "NaCl", "r2SCAN": 0.427, "PBEsol": 0.358, "r2SCAN+rVV10": 0.575}, {"member": "MgO", "r2SCAN": 2.25, "PBEsol": 2.09, "r2SCAN+rVV10": 2.62}, {"member": "CaO", "r2SCAN": 1.6, "PBEsol": 1.478, "r2SCAN+rVV10": 1.913}, {"member": "ScN", "r2SCAN": 2.76, "PBEsol": 2.72, "r2SCAN+rVV10": 3.24}, {"member": "TiC", "r2SCAN": 3.83, "PBEsol": 4.08, "RPBE": 3.13, "r2SCAN+rVV10": 4.42}, {"member": "TiN", "r2SCAN": 3.6, "PBEsol": 3.66, "RPBE": 2.71, "r2SCAN+rVV10": 4.22}, {"member": "VC", "r2SCAN": 3.54, "PBEsol": 3.85, "RPBE": 2.83, "r2SCAN+rVV10": 4.23}, {"member": "VN", "note": "In r²SCAN this structure is unstable, or nearly so, even with no load: its lowest phonon is 8.68i THz at q = (1, 0, 0), and its stiffness's least eigenvalue 149 GPa. So the values are those of a crystal that may distort only as far as its cell and symmetry allow. The narrow slab's relaxation reaches its held middle, whose bonds changed by up to 4.1% and whose forces reach 0.6 eV/Å. So a thicker slab may give a lower work. The wider slab's relaxation reaches its held middle, whose bonds changed by up to 4.8% and whose forces reach 0.8 eV/Å. So a thicker slab may give a lower work. A relaxation ended before it had converged. This crystal is nearly an antiferromagnet in r²SCAN. ", "r2SCAN": 3.2, "PBEsol": 3.22, "RPBE": 2.25, "r2SCAN+rVV10": 3.9}, {"member": "SrO", "r2SCAN": 1.279, "PBEsol": 1.183, "r2SCAN+rVV10": 1.558}, {"member": "ZrC", "r2SCAN": 3.58, "PBEsol": 3.82, "RPBE": 3.02, "r2SCAN+rVV10": 4.1}, {"member": "ZrN", "r2SCAN": 3.61, "PBEsol": 3.72, "RPBE": 2.88, "r2SCAN+rVV10": 4.16}, {"member": "NbC", "r2SCAN": 3.86, "PBEsol": 4.15, "RPBE": 3.22, "r2SCAN+rVV10": 4.51}, {"member": "HfC", "r2SCAN": 3.93, "PBEsol": 4.1, "RPBE": 3.27, "r2SCAN+rVV10": 4.51}, {"member": "HfN", "r2SCAN": 3.86, "PBEsol": 3.93, "RPBE": 3.04, "r2SCAN+rVV10": 4.46}, {"member": "TaC", "r2SCAN": 4.24, "PBEsol": 4.5, "RPBE": 3.57, "r2SCAN+rVV10": 4.93}, {"member": "TaN", "note": "From either of two starts, a single point for PBEsol's value kept under half the moments of the state that it repeats, so it may be another magnetic state's. From either of two starts, a single point for RPBE's value kept under half the moments of the state that it repeats, so it may be another magnetic state's. In r²SCAN this structure is unstable, or nearly so, even with no load: its lowest phonon is 9.84i THz at q = (1, 0, 0), and its stiffness's least eigenvalue 45 GPa. So the values are those of a crystal that may distort only as far as its cell and symmetry allow. The narrow slab's relaxation reaches its held middle, whose bonds changed by up to 4.4% and whose forces reach 0.2 eV/Å. So a thicker slab may give a lower work. r²SCAN gave the host's atoms at the faces moments of up to 0.14 μB, though the crystal isn't a magnet. It tends to overstate metals' magnetism. Even in the plane's own cell, the clean faces are a reconstruction that the search found, and which may need heat to form. Relaxed as they were cut, their work without spin is 0.25 J/m², or 14%, higher. The wider slab's relaxation reaches its held middle, whose bonds changed by up to 9.4% and whose forces reach 1.3 eV/Å. So a thicker slab may give a lower work. ", "r2SCAN": 3.74, "PBEsol": 3.9, "RPBE": 2.93, "r2SCAN+rVV10": 4.45}, {"member": "PbS", "note": "The clean slab's relaxation reaches its held middle, whose bonds changed by up to 7.5% and whose forces reach 0.4 eV/Å. So a thicker slab may give a lower work.", "r2SCAN": 0.641, "PBEsol": 0.648, "r2SCAN+rVV10": 0.919}, {"member": "PbSe", "r2SCAN": 0.603, "PBEsol": 0.617, "r2SCAN+rVV10": 0.865}, {"member": "PbTe", "r2SCAN": 0.546, "PBEsol": 0.58, "r2SCAN+rVV10": 0.792}], "agreement": {"margin": 0.03, "all methods": {"on_each_member's_sign": {"agree": 20, "disagree": 0}, "on_each_pair's_order": {"agree": 175, "disagree": 9, "too_close_to_tell": 6}}, "PBEsol against r2SCAN": {"on_each_member's_sign": {"agree": 20, "disagree": 0}, "on_each_pair's_order": {"agree": 178, "disagree": 3, "too_close_to_tell": 9}, "mean_difference": 0.0674, "mean_absolute_difference_as_percent_of_the_mean_size": 5.1, "mean_absolute_difference_in_changes_between_members_as_percent_of_their_mean_size": 11.3}, "r2SCAN+rVV10 against r2SCAN": {"on_each_member's_sign": {"agree": 20, "disagree": 0}, "on_each_pair's_order": {"agree": 178, "disagree": 2, "too_close_to_tell": 10}, "mean_difference": 0.475, "mean_absolute_difference_as_percent_of_the_mean_size": 18.3, "mean_absolute_difference_in_changes_between_members_as_percent_of_their_mean_size": 13.9}, "RPBE against r2SCAN": {"on_each_member's_sign": {"agree": 11, "disagree": 0}, "on_each_pair's_order": {"agree": 46, "disagree": 2, "too_close_to_tell": 7}, "mean_difference": -0.74, "mean_absolute_difference_as_percent_of_the_mean_size": 19.9, "mean_absolute_difference_in_changes_between_members_as_percent_of_their_mean_size": 44.8}}}, {"quantity": "the peak of the rigid traction, in GPa", "methods_and_checks": [{"for": ["LiF", "NaCl", "MgO", "CaO", "ScN", "SrO", "PbS", "PbSe", "PbTe"], "about": "The work of separation is the energy to part the crystal at a cut, per unit area, and so is the sum of the two new faces' energies. The rigid one moves the two sides apart with no atom relaxed, and the traction is its slope with the opening. r²SCAN relaxed a member in VASP 6.6.1 (a patched build), and any other functional is a single point on its structures, strained to its own lattice but for HSE06 and r²SCAN+rVV10. On the cases calculated so far, the main method missed its check against published measurements, most of them taken from abstracts or at second hand: Griffith's toughness was off by 31% (0.18 MPa√m) at the median of 37 measured planes of brittle crystals, and too low in 25, and the order was right in 92% of the pairs whose measurements differ by over 30%. The plane of lowest toughness was one that is seen to cleave most readily in 36 of 47 crystals."}, {"for": ["TiC", "TiN", "VC", "VN", "ZrC", "ZrN", "NbC", "HfC", "HfN", "TaC", "TaN"], "about": "The work of separation is the energy to part the crystal at a cut, per unit area, and so is the sum of the two new faces' energies. The rigid one moves the two sides apart with no atom relaxed, and the traction is its slope with the opening. r²SCAN relaxed a member in VASP 6.6.1 (a patched build), and any other functional is a single point on its structures, strained to its own lattice but for HSE06 and r²SCAN+rVV10. The main method missed its check against published measurements, most of them taken from abstracts or at second hand: Griffith's toughness was off by 64% (1.3 MPa√m) at the median of 12 measured planes of metallic crystals, and too low in 9, as plastic flow adds to the real one, and the order was right in 60% of the pairs whose measurements differ by over 30%. The plane of lowest toughness was one that is seen to cleave most readily in 36 of 47 crystals."}], "members": [{"member": "LiF", "r2SCAN": 8.89, "PBEsol": 7.3, "r2SCAN+rVV10": 9.86}, {"member": "NaCl", "r2SCAN": 3.23, "PBEsol": 2.88, "r2SCAN+rVV10": 3.83}, {"member": "MgO", "r2SCAN": 19.9, "PBEsol": 18.7, "r2SCAN+rVV10": 21.0}, {"member": "CaO", "r2SCAN": 12.5, "PBEsol": 12.0, "r2SCAN+rVV10": 13.7}, {"member": "ScN", "r2SCAN": 22.0, "PBEsol": 22.1, "r2SCAN+rVV10": 23.4}, {"member": "TiC", "r2SCAN": 31.6, "PBEsol": 34.0, "RPBE": 28.0, "r2SCAN+rVV10": 33.2}, {"member": "TiN", "r2SCAN": 31.9, "PBEsol": 33.4, "RPBE": 26.8, "r2SCAN+rVV10": 33.8}, {"member": "VC", "r2SCAN": 32.0, "PBEsol": 35.6, "RPBE": 29.0, "r2SCAN+rVV10": 33.9}, {"member": "VN", "note": "In r²SCAN this structure is unstable, or nearly so, even with no load: its lowest phonon is 8.68i THz at q = (1, 0, 0), and its stiffness's least eigenvalue 149 GPa. So the values are those of a crystal that may distort only as far as its cell and symmetry allow. The narrow slab's relaxation reaches its held middle, whose bonds changed by up to 4.1% and whose forces reach 0.6 eV/Å. So a thicker slab may give a lower work. The wider slab's relaxation reaches its held middle, whose bonds changed by up to 4.8% and whose forces reach 0.8 eV/Å. So a thicker slab may give a lower work. A relaxation ended before it had converged. This crystal is nearly an antiferromagnet in r²SCAN. ", "r2SCAN": 30.3, "PBEsol": 31.9, "RPBE": 25.2, "r2SCAN+rVV10": 32.4}, {"member": "SrO", "r2SCAN": 9.44, "PBEsol": 9.09, "r2SCAN+rVV10": 10.4}, {"member": "ZrC", "r2SCAN": 26.8, "PBEsol": 29.0, "RPBE": 24.1, "r2SCAN+rVV10": 28.1}, {"member": "ZrN", "r2SCAN": 29.4, "PBEsol": 30.9, "RPBE": 25.2, "r2SCAN+rVV10": 31.0}, {"member": "NbC", "r2SCAN": 32.2, "PBEsol": 35.4, "RPBE": 29.7, "r2SCAN+rVV10": 33.9}, {"member": "HfC", "r2SCAN": 30.4, "PBEsol": 32.0, "RPBE": 26.8, "r2SCAN+rVV10": 32.0}, {"member": "HfN", "r2SCAN": 33.0, "PBEsol": 34.0, "RPBE": 27.9, "r2SCAN+rVV10": 34.9}, {"member": "TaC", "r2SCAN": 37.0, "PBEsol": 39.4, "RPBE": 33.7, "r2SCAN+rVV10": 38.8}, {"member": "TaN", "note": "From either of two starts, a single point for PBEsol's value kept under half the moments of the state that it repeats, so it may be another magnetic state's. From either of two starts, a single point for RPBE's value kept under half the moments of the state that it repeats, so it may be another magnetic state's. In r²SCAN this structure is unstable, or nearly so, even with no load: its lowest phonon is 9.84i THz at q = (1, 0, 0), and its stiffness's least eigenvalue 45 GPa. So the values are those of a crystal that may distort only as far as its cell and symmetry allow. The narrow slab's relaxation reaches its held middle, whose bonds changed by up to 4.4% and whose forces reach 0.2 eV/Å. So a thicker slab may give a lower work. r²SCAN gave the host's atoms at the faces moments of up to 0.14 μB, though the crystal isn't a magnet. It tends to overstate metals' magnetism. Even in the plane's own cell, the clean faces are a reconstruction that the search found, and which may need heat to form. Relaxed as they were cut, their work without spin is 0.25 J/m², or 14%, higher. The wider slab's relaxation reaches its held middle, whose bonds changed by up to 9.4% and whose forces reach 1.3 eV/Å. So a thicker slab may give a lower work. ", "r2SCAN": 36.8, "PBEsol": 38.0, "RPBE": 31.5, "r2SCAN+rVV10": 38.9}, {"member": "PbS", "note": "The clean slab's relaxation reaches its held middle, whose bonds changed by up to 7.5% and whose forces reach 0.4 eV/Å. So a thicker slab may give a lower work.", "r2SCAN": 4.69, "PBEsol": 5.25, "r2SCAN+rVV10": 5.63}, {"member": "PbSe", "r2SCAN": 4.43, "PBEsol": 5.03, "r2SCAN+rVV10": 5.3}, {"member": "PbTe", "r2SCAN": 3.93, "PBEsol": 4.62, "r2SCAN+rVV10": 4.71}], "agreement": {"margin": 0.3, "all methods": {"on_each_member's_sign": {"agree": 20, "disagree": 0}, "on_each_pair's_order": {"agree": 178, "disagree": 4, "too_close_to_tell": 8}}, "PBEsol against r2SCAN": {"on_each_member's_sign": {"agree": 20, "disagree": 0}, "on_each_pair's_order": {"agree": 180, "disagree": 2, "too_close_to_tell": 8}, "mean_difference": 1.01, "mean_absolute_difference_as_percent_of_the_mean_size": 6.4, "mean_absolute_difference_in_changes_between_members_as_percent_of_their_mean_size": 11.6}, "r2SCAN+rVV10 against r2SCAN": {"on_each_member's_sign": {"agree": 20, "disagree": 0}, "on_each_pair's_order": {"agree": 183, "disagree": 0, "too_close_to_tell": 7}, "mean_difference": 1.42, "mean_absolute_difference_as_percent_of_the_mean_size": 6.4, "mean_absolute_difference_in_changes_between_members_as_percent_of_their_mean_size": 3.9}, "RPBE against r2SCAN": {"on_each_member's_sign": {"agree": 11, "disagree": 0}, "on_each_pair's_order": {"agree": 44, "disagree": 2, "too_close_to_tell": 9}, "mean_difference": -3.95, "mean_absolute_difference_as_percent_of_the_mean_size": 12.4, "mean_absolute_difference_in_changes_between_members_as_percent_of_their_mean_size": 36.8}}}, {"quantity": "Griffith's toughness at its least, in MPa√m", "methods_and_checks": [{"for": ["LiF", "NaCl", "MgO", "CaO", "ScN", "SrO", "PbS", "PbSe", "PbTe"], "about": "The work of separation is the energy to part the crystal at a cut, per unit area, and so is the sum of the two new faces' energies. The rigid one moves the two sides apart with no atom relaxed, and the traction is its slope with the opening. r²SCAN relaxed a member in VASP 6.6.1 (a patched build), and any other functional is a single point on its structures, strained to its own lattice but for HSE06 and r²SCAN+rVV10. On the cases calculated so far, the main method missed its check against published measurements, most of them taken from abstracts or at second hand: Griffith's toughness was off by 31% (0.18 MPa√m) at the median of 37 measured planes of brittle crystals, and too low in 25, and the order was right in 92% of the pairs whose measurements differ by over 30%. The plane of lowest toughness was one that is seen to cleave most readily in 36 of 47 crystals."}, {"for": ["TiC", "TiN", "VC", "VN", "ZrC", "ZrN", "NbC", "HfC", "HfN", "TaC"], "about": "The work of separation is the energy to part the crystal at a cut, per unit area, and so is the sum of the two new faces' energies. The rigid one moves the two sides apart with no atom relaxed, and the traction is its slope with the opening. r²SCAN relaxed a member in VASP 6.6.1 (a patched build), and any other functional is a single point on its structures, strained to its own lattice but for HSE06 and r²SCAN+rVV10. The main method missed its check against published measurements, most of them taken from abstracts or at second hand: Griffith's toughness was off by 64% (1.3 MPa√m) at the median of 12 measured planes of metallic crystals, and too low in 9, as plastic flow adds to the real one, and the order was right in 60% of the pairs whose measurements differ by over 30%. The plane of lowest toughness was one that is seen to cleave most readily in 36 of 47 crystals."}], "members": [{"member": "LiF", "r2SCAN": 0.357}, {"member": "NaCl", "r2SCAN": 0.14}, {"member": "MgO", "r2SCAN": 0.85}, {"member": "CaO", "r2SCAN": 0.58}, {"member": "ScN", "r2SCAN": 1.05}, {"member": "TiC", "r2SCAN": 1.32}, {"member": "TiN", "r2SCAN": 1.27}, {"member": "VC", "r2SCAN": 1.25}, {"member": "VN", "note": "In r²SCAN this structure is unstable, or nearly so, even with no load: its lowest phonon is 8.68i THz at q = (1, 0, 0), and its stiffness's least eigenvalue 149 GPa. So the values are those of a crystal that may distort only as far as its cell and symmetry allow. The narrow slab's relaxation reaches its held middle, whose bonds changed by up to 4.1% and whose forces reach 0.6 eV/Å. So a thicker slab may give a lower work. The wider slab's relaxation reaches its held middle, whose bonds changed by up to 4.8% and whose forces reach 0.8 eV/Å. So a thicker slab may give a lower work. A relaxation ended before it had converged. This crystal is nearly an antiferromagnet in r²SCAN. ", "r2SCAN": 0.93}, {"member": "SrO", "r2SCAN": 0.442}, {"member": "ZrC", "r2SCAN": 1.21}, {"member": "ZrN", "r2SCAN": 1.17}, {"member": "NbC", "r2SCAN": 1.31}, {"member": "HfC", "r2SCAN": 1.35}, {"member": "HfN", "r2SCAN": 1.28}, {"member": "TaC", "r2SCAN": 1.45}, {"member": "PbS", "note": "The clean slab's relaxation reaches its held middle, whose bonds changed by up to 7.5% and whose forces reach 0.4 eV/Å. So a thicker slab may give a lower work.", "r2SCAN": 0.206}, {"member": "PbSe", "r2SCAN": 0.203}, {"member": "PbTe", "r2SCAN": 0.18}]}]}